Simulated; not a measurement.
{"formula": "Al2CrS4", "space_group": "I-4", "property": "orbital make-up of the electronic states", "method": {"name": "r²SCAN, with Löwdin's projections of the states", "program": "our DFT code", "known_error": "In our tests on 61 crystals, our DFT code and VASP agreed within 0.05 eV on a centre and 1 point on a share nine times in ten, but another choice of orbitals often changes a share by 10 to 60% of itself, and typically moves a centre by 0.1 eV, or by 0.3 for an early metal's d and 0.7 for a metal's p."}, "notes": ["Our DFT code projects the states on free atoms' orbitals, made orthogonal by Löwdin's method, and our own script averages over energy, so counts and shares are approximate.", "A shell's centre is the mean energy of the middle 80% of its filled states, over all its element's atoms, and its marks are the means around their 10% and 90% points. Its count includes its share of the bonds, so a formally empty shell has one too.", "Energies are from the valence-band top, and states are counted down to −17 eV. A shell may have gaps between its marks, so its centre is a mean and needn't be a level. Weight in a distant band can pull a mark far out, and the centre too.", "The shares of the highest filled and the lowest empty state are means over any states that are degenerate with them. Those within 0.3 eV can differ, since a flatter band nearby can outweigh that state.", "The rest of the states lies in shells that aren't named, such as most elements' outer s, or in no orbital, as between the atoms. Most metals' empty p shells aren't projected on, so their neighbours' counts and shares take in part of that weight.", "The remaining notes are on the crystal's structure and ground state.", "r²SCAN can choose the wrong magnetic order, or give one to a crystal that really has none."], "caution": "The crystal's structure or ground state is in some doubt; see the notes after the results.", "values": {"filled_shells": {"Al 3p": {"electrons_per_atom": 1.6, "centre_eV": null, "lower_mark_eV": null, "upper_mark_eV": -2.5}, "Cr 3d": {"electrons_per_atom": 4.7, "centre_eV": -1.27, "lower_mark_eV": -3.9, "upper_mark_eV": -0.1}, "S 3p": {"electrons_per_atom": 4.8, "centre_eV": -3.1, "lower_mark_eV": -5.4, "upper_mark_eV": -1.4}}, "shares_within_0.3_eV_of_the_valence_band_top_percent": {"Cr 3d": 66, "S 3p": 26, "Al 3p": 2, "the rest": 6}, "shares_within_0.3_eV_of_the_conduction_band_bottom_percent": {"Cr 3d": 63, "S 3p": 26, "Al 3p": 3, "the rest": 7}, "shares_of_the_highest_filled_state_percent": {"Cr 3d": 63, "S 3p": 31, "the rest": 6}, "shares_of_the_lowest_empty_state_percent": {"Cr 3d": 63, "S 3p": 27, "Al 3p": 4, "the rest": 6}}, "structure": {"cell": {"a": 5.701, "c": 9.43}, "sites": [["Al", "2a", 0, 0, 0], ["Al", "2c", 0, 0.5, 0.25], ["Cr", "2b", 0, 0, 0.5], ["S", "8g", 0.2265, 0.2494, 0.1253]], "relaxed_in": "r²SCAN", "starting_structure": "a calculated one from the Alexandria database"}, "ground_state": {"method": "r²SCAN", "program": "our DFT code", "energy_above_hull_meV_per_atom": 64, "magnetic_order": "antiferromagnetic"}, "notes_on_the_results": {"notes": ["Part of Al 3p lies far down, among the s bands, which pull its lower mark down to −13.2 eV, and can pull its centre too, which comes out at −6.97 eV, so neither is given as a value.", "The remaining notes are on the crystal's structure and ground state.", "Another structure of this formula, one from the Materials Project in space group Imma, lies 31 meV per atom below the crystal.", "Without a U, the gap in r²SCAN of a compound with moments on an open d shell can be several times too narrow."]}, "run_times": {"this_property": ["Our DFT code, r²SCAN single point with density of states (14 atoms, 108 k-points, 720-point k-mesh for the density of states, spin-polarised): 3.0 min on 16 vCPUs (AMD EPYC)."]}}